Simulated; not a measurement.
{"formula": "MgNi3Al9", "space_group": "C2/m", "property": "orbital make-up of the electronic states", "method": {"name": "r²SCAN, with Löwdin's projections of the states", "program": "our DFT code", "known_error": "In our tests on 61 crystals, our DFT code and VASP agreed within 0.05 eV on a centre and 1 point on a share nine times in ten, but another choice of orbitals often changes a share by 10 to 60% of itself, and typically moves a centre by 0.1 eV, or by 0.3 for an early metal's d and 0.7 for a metal's p."}, "notes": ["Our DFT code projects the states on free atoms' orbitals, made orthogonal by Löwdin's method, and our own script averages over energy, so counts and shares are approximate.", "A shell's centre is the mean energy of the middle 80% of its filled states, over all its element's atoms, and its marks are the means around their 10% and 90% points. Its count includes its share of the bonds, so a formally empty shell has one too.", "Energies are from the Fermi level, and states are counted down to −12 eV, or −17 for Al 3p. A shell may have gaps between its marks, so its centre is a mean and needn't be a level. Weight in a distant band can pull a mark far out, and the centre too.", "Densities of states are of both spins, and are converged to about 5%, except beside narrow peaks and in dips. Those at the Fermi level are averaged over about 0.1 eV, so beside a steep edge they take in its tail.", "The rest of the states lies in shells that aren't named, such as most elements' outer s, or in no orbital, as between the atoms. Most metals' empty p shells aren't projected on, so their neighbours' counts and shares take in part of that weight."], "values": {"filled_shells": {"Ni 3d": {"electrons_per_atom": 8.9, "centre_eV": -2.61, "lower_mark_eV": -4.1, "upper_mark_eV": -1.3}, "Al 3p": {"electrons_per_atom": 2.4, "centre_eV": -4.38, "lower_mark_eV": -8.7, "upper_mark_eV": -1.0}}, "states_at_the_fermi_level_per_eV_per_atom": 0.26, "mean_states_per_eV_per_atom_in_ranges_from_the_fermi_level": {"−1.5 to 0 eV": 0.42, "−0.3 to 0 eV": 0.28, "0 to 0.3 eV": 0.24, "0 to 1.5 eV": 0.33}, "shares_at_the_fermi_level_percent": {"Al 3p": 47, "Ni 3d": 24, "the rest": 29}, "states_at_the_fermi_level_per_eV_per_atom_of_its_element": {"Ni 3d": 0.27, "Al 3p": 0.18}}, "structure": {"cell": {"a": 5.017, "b": 12.315, "c": 6.562, "beta": 111.48}, "sites": [["Mg", "2a", 0, 0, 0], ["Ni", "2d", 0, 0.5, 0.5], ["Ni", "4e", 0.25, 0.25, 0], ["Al", "2c", 0, 0, 0.5], ["Al", "8j", 0.0961, 0.3883, 0.2129], ["Al", "8j", 0.1678, 0.1771, 0.3348]], "relaxed_in": "r²SCAN", "starting_structure": "a calculated one from the Alexandria database"}, "ground_state": {"method": "r²SCAN", "program": "our DFT code", "energy_above_hull_meV_per_atom": 54, "magnetic_order": "none"}, "notes_on_the_results": {"notes": ["Within 1.5 eV of the Fermi level the density of states, per eV and atom and averaged over about 0.1 eV, is highest (0.87) at the lower end of that range. Within 1.5 eV of the Fermi level it is lowest (0.23) at +0.15 eV."]}, "run_times": {"this_property": ["Our DFT code, r²SCAN single point with density of states (13 atoms, 384 k-points, 2,475-point k-mesh for the density of states): 46 s on 16 vCPUs (AMD EPYC)."]}}